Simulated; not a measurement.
{"formula": "Ag3Ga2Sn", "space_group": "Cmcm", "property": "Mössbauer parameters", "of": {"nucleus": "119Sn"}, "method": {"name": "r²SCAN", "program": "dft", "known_error": "In our tests its isomer shifts missed 27 measured ones by 0.12 mm/s on average, and its splittings were typically a quarter off, and too large for tin(II)."}, "notes": ["The parameters are for atoms at rest. Velocities are for the γ ray of 23.87 keV. The splitting has the sign of eQVzz, for the excited level's tabulated quadrupole moment Q of −132 mb (Stone, IAEA, INDC(NDS)-0833, 2021).", "The isomer shift is against CaSnO₃ or SnO₂, from the density at the nucleus by a straight line that is fitted to the measured shifts of 27 sites. How well it ranks similar crystals hasn't been tested.", "Spin–orbit coupling is left out, which can move the gradients at and beside Sn. In our tests it moved some heavy elements' by next to nothing, and Bi's in Bi₂Se₃ by over half.", "The remaining notes are on the crystal's structure and ground state.", "r²SCAN puts grey tin, the reference for Sn, about 0.1 eV per atom too far below white tin, the metal (against the real difference in Mehl et al., arXiv:2010.07168). So a metal's formation energy can be about 0.1 eV too high for each Sn atom, as our fit to measured intermetallics also finds, with a wide scatter. That changes its energy above the hull only where elemental Sn is a competing phase."], "structure": {"cell": {"a": 9.991, "b": 8.382, "c": 5.565}, "sites": [["Ag", "4a", 0, 0, 0], ["Ag", "8e", 0.3041, 0, 0], ["Ga", "8g", 0.1568, 0.2253, 0.25], ["Sn", "4c", 0, 0.7, 0.25]], "relaxed_in": "r²SCAN", "starting_structure": "a calculated one from the Alexandria database"}, "values": {"sites": {"Sn": {"isomer_shift_mm_per_s": 2.46, "quadrupole_splitting_mm_per_s": 0.7, "Vzz_1e21_V_per_m2": -8.2, "asymmetry": 0.45, "Vzz_axis": "along b"}}}, "ground_state": {"method": "r²SCAN", "program": "dft", "energy_above_hull_meV_per_atom": 99, "magnetic_order": "none"}, "notes_on_the_results": {"notes": ["By Löwdin's projections, Sn's valence shell holds 1.60 s and 2.62 p electrons, of which the p orbital along the axis of Vzz holds 1.00 electrons, and the two across it 0.81 each on average. These counts move charge from anions to cations, so they compare only between sites with like neighbours, and to about 0.03 electron. In our tests an imbalance of under 0.2 electron followed the gradient poorly. In a few test crystals an s electron was worth about +3.6 mm/s of shift, and a p electron −0.4."]}, "run_times": {"this_property": ["r²SCAN single point with electric field gradients (12 atoms, 900 k-points): 18 s on 16 vCPUs (Intel Xeon).", "r²SCAN single point with electric field gradients (12 atoms, 360 k-points): 46 s on 4 vCPUs (Intel Xeon).", "r²SCAN single point (12 atoms, 360 k-points): 72 s on 4 vCPUs (Intel Xeon).", "Together these used 13 vCPU-minutes."]}}